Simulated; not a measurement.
{"formula": "CuHg(SeO3)2", "space_group": "P2_1/c", "property": "the paramagnet's gap, local moments and mass enhancement, from its d electrons' repulsion", "method": {"name": "DFT+DMFT, starting from the crystal as relaxed in r²SCAN", "program": "w2dynamics 1.1.5; Quantum ESPRESSO 7.5; TRIQS 4.0.2", "settings": {"double_counting": "following", "kelvin": 600, "anion_u": true}, "run_in": "r²SCAN+DMFT at 600 K", "by_quantity": ["band gap: r²SCAN+DMFT at 600 K, paramagnetic"], "in_general": "Dynamical mean-field theory solves open d shells' density–density repulsion by quantum Monte Carlo, without magnetic order, spin–orbit coupling or correlations between atoms. It starts from DFT, with a fixed U lowering anions' p levels. U is from linear response (±0.5 eV), and J 70% of the atom's. Gaps are mostly within 1 eV of measurement (Fe₂O₃'s is nearly doubled), γ within about threefold. Some Mott insulators stay metallic. Its bands are r²SCAN's, or PBEsol's if that loop fails, lets a d count run away or loses a high spin. In our tests its gaps on r²SCAN's and PBEsol's bands differed by up to about 0.8 eV, either way. On r²SCAN's its γ was lower in 9 of 10 metals, typically by 15%, and so further below measurement in 8. On r²SCAN's bands over a third of the high-spin oxides of Mn, Fe and Co didn't settle, and so got no values. On PBEsol's, the fluoride MnF₂'s gap is 2 to 4 eV too narrow. Quantum ESPRESSO gives the bands and U. TRIQS gives the orbitals and lattice sums, and w2dynamics the Monte Carlo, which TRIQS repeats. Our own scripts run the loop, fit the self-energy, and derive gaps, masses and γ.", "caveats": ["A broad band may give none, though it holds many states. The gap is found from a self-energy that is continued from imaginary frequencies, so gaps that differ by under about 0.4 eV may differ only by noise.", "Hund's coupling, the double counting and the use of a U on anions were chosen here to suit measured gaps, masses and heat capacities, perhaps including this crystal's."]}, "structure": {"cell": {"a": 7.568, "b": 10.494, "c": 7.494, "beta": 94.72}, "sites": [["Cu", "4e", 0.1837, 0.0845, 0.4796], ["Hg", "4e", 0.2402, 0.0576, 0.0111], ["Se", "4e", 0.0673, 0.7188, 0.7452], ["Se", "4e", 0.4487, 0.6051, 0.1876], ["O", "4e", 0.0376, 0.6215, 0.922], ["O", "4e", 0.0458, 0.6132, 0.5692], ["O", "4e", 0.1356, 0.2087, 0.285], ["O", "4e", 0.2895, 0.0111, 0.7033], ["O", "4e", 0.367, 0.014, 0.3427], ["O", "4e", 0.4916, 0.6358, 0.4102]], "relaxed_in": "r²SCAN", "starting_structure": "a measured one from the Crystallography Open Database"}, "values": {"paramagnet's_state_by_DMFT_(insulator_semimetal_bad_metal_damped_metal_or_Fermi_liquid)": "insulator", "paramagnet's_gap_by_DMFT_in_eV": 3.7, "magnetic_ions'_share_of_the_states_at_the_poorer_edge_of_the_gap_by_DMFT_taken_as_0_if_there_is_no_gap_or_a_wide_band_sets_it_in_%": 21, "mass_enhancement_by_DMFT": null, "electronic_heat_capacity_coefficient_γ_by_DMFT_per_formula_unit_in_mJ/(mol_K²)": null, "paramagnet's_largest_lasting_local_moment_along_one_axis_by_DMFT_in_μB": 0.9, "largest_instantaneous_local_moment_along_one_axis_by_DMFT_in_μB": 0.94}, "notes_on_the_results": {"notes": ["DFT+DMFT of the paramagnet at 600 K, by w2dynamics and TRIQS on Quantum ESPRESSO's r²SCAN bands without spin (with a GGA's pseudopotentials). A fixed U, from linear response in other compounds, acts on the p shells: 8 eV on O and 3 eV on Se. The d shells have U from linear response in PBEsol and J at 70% of the free atom's: 9.4 and 0.98 eV for Cu.", "The paramagnet is an insulator, with a gap of 3.7 eV, where the bands have none. In their nearest 0.5 eV, the main bodies of states are 21% Cu d on the filled side and 77% Cu d on the empty one.", "Cu's d shell holds 9.12 electrons with its share of the bonds (9.29 in the bands), and that number fluctuates by ±0.37. Electrons in each orbital, lowest level first (x and y lie about along the site's four shortest bonds): dxy 2.00; dxz 2.00; dyz 2.00; dz² 1.99; dx²−y² 1.14.", "Cu's moment is 0.94 μB at any instant, as a root mean square along one axis, and 0.86 μB of that lasts rather than being screened. Its d states peak at about −2.9 and +2.0 eV from the middle of the gap. Peaks that lie over 1 eV away are rough, and may merge. A broad band may give none, though it holds many states. The gap is found from a self-energy that is continued from imaginary frequencies, so gaps that differ by under about 0.4 eV may differ only by noise."]}, "run_times": {"this_calculation": ["Quantum ESPRESSO, DFPT@PBEsol linear-response Hubbard U with its ground state (40 atoms, 1 perturbed atom, coarse k- and q-meshes): 18 min on 16 vCPUs (AMD EPYC)."]}}